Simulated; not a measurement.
{"formula": "CuRuO4", "space_group": "Pnc2", "property": "Bader charges", "method": {"name": "r²SCAN+U (U = 3 eV on Cu), with Bader's analysis of the density", "program": "our DFT code", "known_error": "In our tests on over 100 crystals, our DFT code's and VASP's mean charges of an element differed by 0.01 e in the median, and by about 0.3 e at most, in perchlorates, where our DFT code's match a calculation with all the electrons."}, "notes": ["A Bader charge is not an oxidation state: in a salt it's usually smaller, and in an alloy it also counts how the atoms share the space.", "Our own script averages the atoms' charges, and gives any maximum of the density on a bond between two like atoms of a non-metal or metalloid to those atoms.", "Electrons between the atoms, as in an electride, count as an atom's unless the density has a maximum there.", "The remaining notes are on the crystal's structure and ground state.", "r²SCAN+U can choose the wrong magnetic order, or give one to a crystal that really has none."], "caution": "The crystal's structure or ground state is in some doubt; see the notes after the results.", "structure": {"cell": {"a": 4.905, "b": 4.399, "c": 5.629}, "sites": [["Cu", "2a", 0, 0, 0], ["Ru", "2b", 0.5, 0, 0.3195], ["O", "4c", 0.188, 0.2254, 0.2755], ["O", "4c", 0.3348, 0.7446, 0.5492]], "relaxed_in": "r²SCAN+U (U = 3 eV on Cu)", "starting_structure": "a calculated one from the Alexandria database"}, "values": {"mean_charges_e": {"Cu": 1.35, "Ru": 2.2, "O": -0.89}, "mean_basin_volumes_Å3": {"Cu": 8.2, "Ru": 9.5, "O": 10.8}}, "ground_state": {"method": "r²SCAN+U", "program": "our DFT code", "energy_above_hull_meV_per_atom": 54, "magnetic_order": "antiferromagnetic"}, "notes_on_the_results": {"notes": ["The remaining notes are on the crystal's structure and ground state.", "The crystal comes out as a metal with its U, which suits insulators: a U favours moments, and an order of charges or orbitals that would open a gap can be missed.", "The ground state leaves out spin–orbit coupling, which is strong on Ru, and can change or remove the moments, and with them the order and any gap."]}, "run_times": {"this_property": ["Our DFT code, r²SCAN+U single point with Bader charges (12 atoms, 672 k-points, spin-polarised): 2.5 min on 16 vCPUs (AMD EPYC)."]}}